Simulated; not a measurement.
{"formula": "Ti6PdGaN2", "space_group": "Fm-3m", "property": "magnetic ground state among collinear orders", "method": {"name": "r²SCAN", "program": "dft", "known_error": "On metals with no moment on V to Ni or in an f shell in our tests, it told rightly whether a magnet has a net moment or is an antiferromagnet in 4 of 7, gave moments to 7 of 18 that have no magnetic order, and made weak magnets' moments several times too large. Its competing phases and elements may have used any of our builds. Put on one zero, their energies agreed within 0.13 meV per atom in nine of ten, but about one magnetic run in fifty ended in another state."}, "notes": ["The moments are spins alone, and a site's is that within a sphere whose radius is about 0.4 of its atom's shortest bond.", "The polarisation is averaged over about 0.1 eV."], "caution": "Some of these results are doubtful; see the notes after them.", "values": {"magnetic_order": "ferromagnetic", "kind_of_order_is_decided_in_this_method": false, "net_moment_μB_per_formula_unit": 1.67, "magnetisation_T": 0.14, "site_moments_μB": {"Ti": 0.18, "Pd": 0.09}, "spin_polarisation_at_fermi_level_percent": 55, "list_of_orders": [{"order": "parallel spins", "energy_meV_per_magnetic_atom": 0}, {"order": "no moments", "energy_meV_per_magnetic_atom": 2.0}]}, "structure": {"cell": {"a": 8.184}, "sites": [["Ti", "24d", 0, 0.25, 0.25], ["Pd", "4a", 0, 0, 0], ["Ga", "4b", 0.5, 0.5, 0.5], ["N", "8c", 0.25, 0.25, 0.25]], "relaxed_in": "r²SCAN", "starting_structure": "a calculated one, made by putting other elements into a structure from the Materials Project or the Crystallography Open Database and relaxing it with the learned potential PET-OMat"}, "ground_state": {"method": "r²SCAN", "program": "dft", "energy_above_hull_meV_per_atom": 37}, "notes_on_the_results": {"notes": ["By their coarse meshes of k-points, the list's energies can be several meV off.", "The magnetic order is undecided, since the lowest states are too close to rank with confidence. One of them has no moments, and the values are for another. The pairs that N bridges at over 140° are Ti–N–Ti at 4.09 Å (180°). DFT often gives a metal weak moments that the real one lacks, so this one's may not be real.", "This is the lowest state found from 11 collinear starts. The list's distances and energies, per Ti, are from rougher runs with fewer k-points, on the structure relaxed from parallel spins. With the full k-points, and relaxed only where that promised a gain, the best other state lies 2.6 meV per Ti higher."]}}